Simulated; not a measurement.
{"formula": "Ba2ZnIn3Al4", "space_group": "P-4m2", "property": "electric field gradients and quadrupole couplings", "method": {"name": "r²SCAN", "program": "dft", "known_error": "In our tests on 74 crystals, 83 quadrupole couplings of various elements lay typically 10% from the measured ones, and within 25% four times in five, though small ones can be far off."}, "notes": ["The gradients are for atoms at rest. Vzz is the tensor's principal value of largest size. A coupling is the size of eQVzz/h, for the isotope's tabulated quadrupole moment Q (Stone, IAEA, INDC(NDS)-0833, 2021). A site's number counts its element's sites in the structure's order.", "Spin–orbit coupling is left out, which can move the gradients at and beside In. In our tests it moved some heavy elements' by next to nothing, and Bi's in Bi₂Se₃ by over half."], "caution": "Some of these results are doubtful; see the notes after them.", "structure": {"cell": {"a": 4.691, "c": 11.629}, "sites": [["Ba", "2g", 0, 0.5, 0.2437], ["Zn", "1a", 0, 0, 0], ["In", "1b", 0.5, 0.5, 0], ["In", "2g", 0, 0.5, 0.6367], ["Al", "1c", 0.5, 0.5, 0.5], ["Al", "1d", 0, 0, 0.5], ["Al", "2g", 0, 0.5, 0.8755]], "relaxed_in": "r²SCAN", "starting_structure": "a calculated one from the Alexandria database"}, "values": {"sites": {"Ba": {"Vzz_1e21_V_per_m2": 3.31, "asymmetry": 0.52, "isotope": "137Ba", "quadrupole_coupling_size_MHz": 18.9, "highest_NQR_line_MHz": 9.84}, "Zn": {"Vzz_1e21_V_per_m2": -4.37, "asymmetry": 0.0, "isotope": "67Zn", "quadrupole_coupling_size_MHz": 12.9, "highest_NQR_line_MHz": 3.86}, "In1": {"Vzz_1e21_V_per_m2": -10.1, "asymmetry": 0.0, "isotope": "115In", "quadrupole_coupling_size_MHz": 189, "highest_NQR_line_MHz": 31.4}, "In2": {"Vzz_1e21_V_per_m2": -3.59, "asymmetry": 0.03, "isotope": "115In", "quadrupole_coupling_size_MHz": 67.1, "highest_NQR_line_MHz": 11.2}, "Al1": {"Vzz_1e21_V_per_m2": -1.83, "asymmetry": 0.0, "Vzz_axis": "along c", "isotope": "27Al", "quadrupole_coupling_size_MHz": 6.49, "highest_NQR_line_MHz": 1.95}, "Al2": {"Vzz_1e21_V_per_m2": -1.98, "asymmetry": 0.0, "Vzz_axis": "along c", "isotope": "27Al", "quadrupole_coupling_size_MHz": 7.0, "highest_NQR_line_MHz": 2.1}, "Al3": {"Vzz_1e21_V_per_m2": -0.21, "asymmetry": 0.26, "Vzz_axis": "at right angles to c", "isotope": "27Al", "quadrupole_coupling_size_MHz": 0.752, "highest_NQR_line_MHz": 0.223}}}, "ground_state": {"method": "r²SCAN", "program": "dft", "energy_above_hull_meV_per_atom": 38, "magnetic_order": "none"}, "notes_on_the_results": {"notes": ["By Löwdin's projections, Al1's p orbital along the axis of Vzz holds 0.75 electrons, and the two across it 0.62 each on average; Al2's p orbital along the axis of Vzz holds 0.75 electrons, and the two across it 0.61 each on average; Al3's p orbital along the axis of Vzz holds 0.72 electrons, and the two across it 0.83 each on average. These counts move charge from anions to cations, so they compare only between sites with like neighbours, and to about 0.03 electron. In our tests an imbalance of under 0.2 electron followed the gradient poorly.", "At Ba, Zn, In1 and In2, a coarser mesh of k-points may change the gradient by up to a quarter, or by 0.04 × 10²¹ V/m² where it is small."]}, "run_times": {"this_property": ["r²SCAN single point with electric field gradients, 2 runs (10 atoms): 11 s (726 k-points) and 23 s (1,568 k-points) on 16 vCPUs (AMD EPYC).", "r²SCAN single point (10 atoms, 384 k-points): 29 s on 4 vCPUs (AMD EPYC).", "Together these used 11 vCPU-minutes."]}}